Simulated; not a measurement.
{"formula": "Tb4Si2O7S3", "space_group": "I4_1/amd", "property": "electric field gradients and quadrupole couplings", "method": {"name": "r²SCAN", "program": "our DFT code", "known_error": "In our tests on 74 crystals, 83 quadrupole couplings of various elements lay typically 10% from the measured ones, and within 25% four times in five, though small ones can be far off."}, "notes": ["The gradients are for atoms at rest. Vzz is the tensor's principal value of largest size. A coupling is the size of eQVzz/h, for the isotope's tabulated quadrupole moment Q (Stone, IAEA, INDC(NDS)-0833, 2021). A site's number counts its element's sites in the structure's order.", "Any hyperfine field from the 4f moments of Tb is left out.", "The remaining notes are on the crystal's structure and ground state.", "Tb is calculated as trivalent, with its 4f electrons held in the core, so their moment and levels are left out. Its PAW file is pslibrary's, regenerated with an added f projector that was set by agreement with VASP.", "Tb's filled 4f level can really lie above the anions' bands, and narrow the gap greatly.", "The gap in r²SCAN is usually too narrow, unless a real 4f level lies inside it."], "caution": "Some of these results are doubtful; see the notes after them.", "values": {"sites": {"Tb1": {"Vzz_1e21_V_per_m2": null}, "Tb2": {"Vzz_1e21_V_per_m2": null}, "Si": {"Vzz_1e21_V_per_m2": 2.69, "asymmetry": 0.99}, "O1": {"Vzz_1e21_V_per_m2": 7.27, "asymmetry": 0.24, "Vzz_axis": "at right angles to c", "isotope": "17O", "quadrupole_coupling_size_MHz": 4.5, "highest_NQR_line_MHz": 1.34}, "O2": {"Vzz_1e21_V_per_m2": 3.47, "asymmetry": 0.6, "Vzz_axis": "towards a neighbouring Si", "isotope": "17O", "quadrupole_coupling_size_MHz": 2.15, "highest_NQR_line_MHz": 0.608}, "O3": {"Vzz_1e21_V_per_m2": 4.19, "asymmetry": 0.44, "Vzz_axis": "at 12° to its shortest bond (to Si)", "isotope": "17O", "quadrupole_coupling_size_MHz": 2.59, "highest_NQR_line_MHz": 0.751}, "S1": {"Vzz_1e21_V_per_m2": -5.08, "asymmetry": 0.0, "isotope": "33S", "quadrupole_coupling_size_MHz": 8.53, "highest_NQR_line_MHz": 4.27}, "S2": {"Vzz_1e21_V_per_m2": -5.74, "asymmetry": 0.0, "isotope": "33S", "quadrupole_coupling_size_MHz": 9.64, "highest_NQR_line_MHz": 4.82}, "S3": {"Vzz_1e21_V_per_m2": 3.74, "asymmetry": 0.19, "isotope": "33S", "quadrupole_coupling_size_MHz": 6.28, "highest_NQR_line_MHz": 3.16}}}, "structure": {"origin_choice": 2, "cell": {"a": 11.689, "c": 13.694}, "sites": [["Tb", "16g", 0.1721, 0.4221, 0.875], ["Tb", "16h", 0, 0.0133, 0.3411], ["Si", "16h", 0, 0.1248, 0.0963], ["O", "8e", 0, 0.25, 0.148], ["O", "16h", 0, 0.0181, 0.1739], ["O", "32i", 0.1222, 0.1088, 0.0418], ["S", "4a", 0, 0.75, 0.125], ["S", "4b", 0, 0.25, 0.375], ["S", "16f", 0.3532, 0, 0]], "relaxed_in": "r²SCAN", "starting_structure": "a measured one from the Crystallography Open Database"}, "ground_state": {"method": "r²SCAN", "program": "our DFT code", "energy_above_hull_meV_per_atom": 0, "magnetic_order_without_4f_moments": "none"}, "notes_on_the_results": {"notes": ["In 10²¹ V/m², Vzz comes out as −9.31 (asymmetry 0.98) at Tb1 and −18.4 (asymmetry 0.10) at Tb2. That isn't given as a value, since the 4f electrons are frozen as a round shell, which leaves out their own gradient.", "By Löwdin's projections, O1's p orbital along the axis of Vzz holds 1.60 electrons, and the two across it 1.78 each on average; O2's p orbital along the axis of Vzz holds 1.64 electrons, and the two across it 1.72 each on average; O3's p orbital along the axis of Vzz holds 1.63 electrons, and the two across it 1.73 each on average. These counts move charge from anions to cations, so they compare only between sites with like neighbours, and to about 0.03 electron. In our tests an imbalance of under 0.2 electron followed the gradient poorly.", "Where the asymmetry is near 1, Vzz's sign and axis say little."]}, "run_times": {"this_property": ["Our DFT code, r²SCAN single point with electric field gradients (64 atoms, 75 k-points): 21 s on 16 vCPUs (AMD EPYC).", "Our DFT code, r²SCAN single point (64 atoms, 75 k-points): 43 s on 16 vCPUs (AMD EPYC).", "Together these used 17 vCPU-minutes."]}}